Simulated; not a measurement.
{"formula": "AgZnVO4", "space_group": "I-4", "property": "point defect", "of": {"defect": "Zn vacancy"}, "method": {"name": "HSE06 supercell at one k-point, with the atoms held where r²SCAN left them after a search in PBEsol, and corrected for its size", "program": "VASP 6.6.1, with our DFT code for the band gap and the permittivities, and pydefect 0.10.1 for the correction", "known_error": "This sort of defect wasn't checked systematically, but donors' levels deeper than 0.1 eV were 0.3 eV from measured ones on average, and anion vacancies' 0.5 eV; it binds localised holes less deeply than our study in r²SCAN, by up to 2 eV in the widest gaps."}, "notes": ["Charges from +2 to −2 were calculated, in a supercell of 56 atoms whose images lie 10.2 Å apart. There, at one mean-value k-point, away from Γ, VASP relaxed 23 defect structures with PBEsol, and then, with r²SCAN, the best at each charge that the defect held. A relaxation stops, often at its first step in the second functional, once it is predicted to gain under 4 meV more in the first or 8 meV in the second, and that gain is counted. One that runs out of steps may have up to 50 meV left. The size correction (after Kumagai and Oba) uses a static permittivity of 7.2 to 9.7 by axis.", "Only the nearest neighbours are listed, so longer bonds may be left out.", "In such a compound of V, HSE06's gap may be too wide as well as too narrow, and the levels' depths err with it.", "The remaining notes are on the crystal's structure and ground state.", "r²SCAN puts Cu's and Ag's filled d levels too high, so such a compound's gap is typically 0.8 to 1.5 eV too narrow, and can close."], "caution": "Some of these results are doubtful; see the notes after them.", "values": {"host_band_gap_eV": 3.77, "stable_charges": [0, -1, -2], "further_charges_may_be_stable": true, "transition_levels": [{"charges": "0/-1", "above_valence_band_eV": 0.63, "below_conduction_band_eV": 3.14}, {"charges": "-1/-2", "above_valence_band_eV": 1.56, "below_conduction_band_eV": 2.2}]}, "structure": {"cell": {"a": 5.113, "c": 8.162}, "sites": [["Ag", "2a", 0, 0, 0], ["Zn", "2b", 0, 0, 0.5], ["V", "2c", 0, 0.5, 0.25], ["O", "8g", 0.1582, 0.2746, 0.3704]], "relaxed_in": "r²SCAN", "starting_structure": "a calculated one from the Alexandria database"}, "ground_state": {"method": "r²SCAN", "program": "our DFT code", "energy_above_hull_meV_per_atom": 19, "magnetic_order": "none"}, "notes_on_the_results": {"notes": ["VASP then ran HSE06 on three of the defect's structures and on the perfect cell, with the atoms held. Those are the states that were stable in r²SCAN or might become so, and the hybrid hasn't tested any other charge. The valence-band top is the perfect cell's highest level, moved by r²SCAN's step from its k-point to the true top, and the gap of 3.8 eV is HSE06's by our DFT code.", "As the Fermi level rises through the gap, the defect's charge goes from 0 to −1, then −2. (0/−1) lies 0.63 eV above the valence-band top and 3.14 eV below the conduction-band bottom. (−1/−2) lies 1.56 eV above the valence-band top and 2.20 eV below the conduction-band bottom. No positive state was found to be stable in the gap.", "Counting from the valence-band top, the study from r²SCAN's energies, in the same gap, has (0/−1) not settled; (−1/−2) at 2.03 eV. That study's energy at a charge of −1 isn't plain r²SCAN's, whose self-interaction tends to spread a carrier. The trapped hole's energy is taken from its orbital, as calculated in the same structure without that carrier.", "At a charge of −2, its 4 nearest O (at first 1.94 Å away) move about 0.15 Å outwards. At a charge of −1, with one unpaired electron and 42% of the atoms' spin on one Ag, its 4 nearest O (at first 1.94 Å away) move about 0.25 Å outwards. At a charge of 0, one O atom nearby moves 1.0 Å towards the site, and then has 1 O at 1.42 Å, while 3 other O atoms move 0.8 to 0.9 Å towards the site.", "With self-interaction taken out, the study in r²SCAN traps a hole 2.03 eV from the valence-band top, at a charge of −1. Methods can differ by half an eV or more on such a carrier, even on one structure.", "At a charge of +2 at least one starting structure didn't settle, or rearranged the whole cell, and is left out. At a charge of 0 or above, the vacancy's holes can bond the anions around it in many ways. So further starting structures brought those anions together, or moved one towards the empty site. The most promising new structures, if any, were also relaxed in r²SCAN, and count where it finds them clearly lower. A still lower one isn't ruled out.", "The study in r²SCAN has these doubts, which the hybrid hasn't tested. With the Fermi level at the valence-band top, Ag on Zn's site and a distant vacancy of Ag together cost 1.2 eV less, so there this vacancy may turn into such a pair."]}, "run_times": {"this_property": ["Our DFT code, r²SCAN single point (7 atoms, 5×5×5 k-mesh): 8 s on 4 vCPUs (Intel Xeon).", "Our DFT code, HSE06 single point with band energies (7 atoms, 5×5×5 k-mesh, bands at 3 k-points): 27 s on 16 vCPUs (AMD EPYC).", "Our DFT code, r²SCAN single point with band energies (7 atoms, 6×6×6 k-mesh, bands at 4 k-points): 11 s on 4 vCPUs (Intel Xeon).", "Our DFT code, r²SCAN DFPT Γ-point phonons, permittivity and Born charges with their ground state (7 atoms, 128 k-points, further k-points of its own for the field's response): 17 s on 16 vCPUs (AMD EPYC).", "pydefect, finite-size charge corrections, 29 runs: 2 to 4 s each on 4 vCPUs, summing to 69 s.", "Its runs, timed or not, include those on the perfect crystal, and the semilocal search for the defect's structures."]}}